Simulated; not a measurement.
{"formula": "Sr3CaMg2", "space_group": "P4/mmm", "property": "relaxed structure and formation energy", "method": {"name": "r²SCAN", "program": "dft", "known_error": "On alloys and other crystals with few anions or none in our tests, it missed measured formation enthalpies by 0.05 eV per atom and volumes by 1.5% on average. Its competing phases and elements may have used any of our builds. Put on one zero, their energies agreed within 0.13 meV per atom in nine of ten, but about one magnetic run in fifty ended in another state."}, "notes": ["A learned potential took the relaxation's first steps, and DFT finished it. No distortion of lower symmetry was looked for, except any that an order of spins or orbitals brings, so the crystal may be unstable against one.", "The hull is built from a list of measured and predicted phases of these elements, in the same method. Most of those were relaxed by a learned potential and then loosely by DFT, which in a few left the potential's cell as it was.", "The states at the Fermi level are averaged over about 0.1 eV.", "A label such as Sr1 counts that element's sites, in the structure's order.", "The formation energy is relative to fcc Sr (ferromagnetic in r²SCAN, unlike the real metal; the moments lower that metal by about 8 meV per Sr atom), fcc Ca and hcp Mg.", "Our list of phases has no other structure of this formula, so none was compared."], "values": {"formation_energy_eV_per_atom": -0.025, "energy_above_hull_meV_per_atom": 41, "cohesive_energy_eV_per_atom": 1.84, "band_gap_eV": 0.0, "states_at_fermi_level_per_eV_per_atom": 1.04, "unenhanced_sommerfeld_coefficient_mJ_per_K2_per_mol_of_atoms": 2.44, "density_g_per_cm3": 2.36, "volume_Å3_per_atom": 41.28, "magnetic_order": "none", "dimensions_of_bonding": 3, "is_polar": false, "nearest_neighbours_Å": {"Sr–Mg": 3.62, "Sr–Ca": 4.12}, "neighbours": {"Sr1": "8 Mg at 3.64 Å and 6 Sr at 4.19 Å", "Sr2": "4 Mg at 3.62 Å, 4 Ca at 4.12 Å and 5 Sr at 4.19 Å", "Ca": "8 Sr at 4.12 Å and 4 Ca at 4.19 Å [cuboctahedron]", "Mg": "8 Sr (4 at 3.62 and 4 at 3.64 Å) [cube]"}, "lowest_mixture_of_other_formulas": [{"formula": "CaMg2", "space_group": "P6_3/mmc", "share_of_atoms": 0.5, "formation_energy_eV_per_atom": -0.131, "structure_is_from": "the Materials Project"}, {"formula": "Sr", "share_of_atoms": 0.5}], "energy_above_that_mixture_meV_per_atom": 41}, "structure": {"cell": {"a": 4.189, "c": 14.115}, "sites": [["Sr", "1a", 0, 0, 0], ["Sr", "2g", 0, 0, 0.297], ["Ca", "1d", 0.5, 0.5, 0.5], ["Mg", "2h", 0.5, 0.5, 0.1498]], "relaxed_in": "r²SCAN", "before_relaxation": {"source": "a calculated one from the Alexandria database", "space_group": "P4/mmm", "cell": {"a": 4.167, "c": 14.003}, "sites": [["Sr", "1a", 0, 0, 0], ["Sr", "2g", 0, 0, 0.2995], ["Ca", "1d", 0.5, 0.5, 0.5], ["Mg", "2h", 0.5, 0.5, 0.1505]]}}, "notes_on_the_results": {"notes": ["The relaxed crystal is itself among the listed phases, one from Alexandria.", "No moments survive from a start with parallel spins."]}, "run_times": {"relaxation_and_ground_state": ["The learned potential PET-MAD, first guess at the structure, which DFT may not use (6 atoms): 15 s on 4 vCPUs (Intel Xeon).", "r²SCAN single point, 3 runs (6 atoms): from 9 s (144 k-points, light settings) to 21 s (36 k-points, spin-polarised) on 4 vCPUs (AMD EPYC), summing to 42 s.", "r²SCAN relaxation (6 atoms, 243 k-points, 5 steps): 16 s on 4 vCPUs (AMD EPYC).", "r²SCAN relaxation (6 atoms, 392 k-points, 4 steps): 10 s on 16 vCPUs (AMD EPYC).", "r²SCAN single point with band energies (6 atoms, 196 k-points, bands at 111 k-points): 14 s on 4 vCPUs (AMD EPYC).", "Together these used 8.5 vCPU-minutes."]}}